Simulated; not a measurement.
{"formula": "MgAu6Sn", "space_group": "P4/mmm", "property": "electric field gradients and quadrupole couplings", "method": {"name": "r²SCAN", "program": "dft", "known_error": "These runs use's own PAW data, which differ from the ground state's."}, "notes": ["The gradients are for atoms at rest. Vzz is the tensor's principal value of largest size. A coupling is the size of eQVzz/h, for the isotope's tabulated quadrupole moment Q (Stone, IAEA, INDC(NDS)-0833, 2021). A site's number counts its element's sites in the structure's order.", "Spin–orbit coupling is left out, which can move the gradients at and beside Au and Sn. In our tests it moved some heavy elements' by next to nothing, and Bi's in Bi₂Se₃ by over half."], "caution": "Some of these results are doubtful; see the notes after them.", "values": {"sites": {"Mg": {"Vzz_1e21_V_per_m2": -0.11, "asymmetry": 0.0, "isotope": "25Mg", "quadrupole_coupling_size_MHz": 0.506, "highest_NQR_line_MHz": 0.152}, "Au1": {"Vzz_1e21_V_per_m2": -10.1, "asymmetry": 0.0, "Vzz_axis": "along c", "isotope": "197Au", "quadrupole_coupling_size_MHz": 134, "highest_NQR_line_MHz": 66.9}, "Au2": {"Vzz_1e21_V_per_m2": -6.64, "asymmetry": 0.0, "Vzz_axis": "along c", "isotope": "197Au", "quadrupole_coupling_size_MHz": 87.8, "highest_NQR_line_MHz": 43.9}, "Au3": {"Vzz_1e21_V_per_m2": -8.71, "asymmetry": 0.17, "Vzz_axis": "at right angles to c", "isotope": "197Au", "quadrupole_coupling_size_MHz": 115, "highest_NQR_line_MHz": 57.9}, "Sn": {"Vzz_1e21_V_per_m2": 3.92, "asymmetry": 0.0}}}, "structure": {"cell": {"a": 4.123, "c": 8.561}, "sites": [["Mg", "1a", 0, 0, 0], ["Au", "1c", 0.5, 0.5, 0], ["Au", "1d", 0.5, 0.5, 0.5], ["Au", "4i", 0, 0.5, 0.2372], ["Sn", "1b", 0, 0, 0.5]], "relaxed_in": "r²SCAN", "starting_structure": "a calculated one from the Alexandria database"}, "ground_state": {"method": "r²SCAN", "program": "dft", "energy_above_hull_meV_per_atom": 65, "magnetic_order": "none"}, "notes_on_the_results": {"notes": ["By Löwdin's projections in the DFT code, Au1's d orbitals hold 9.79 electrons, and dxy + dx²−y² − (dxz + dyz)/2 − dz² is +0.02, with z along the axis of Vzz; Au2's d orbitals hold 9.72 electrons, and dxy + dx²−y² − (dxz + dyz)/2 − dz² is −0.07, with z along the axis of Vzz; Au3's d orbitals hold 9.77 electrons, and dxy + dx²−y² − (dxz + dyz)/2 − dz² is −0.01, with z along the axis of Vzz. These counts move charge from anions to cations, so they compare only between sites with like neighbours, and to about 0.03 electron. A positive imbalance makes Vzz more positive, but uneven p orbitals, which aren't counted, often outweigh it.", "The gradient at Au1, Au2 and Au3 is less sure than the known error says. Those of linear gold(I) were 11 to 38% too small, and those of square-planar gold(III) up to 1.9 mm/s off, most of all where the measured one is near zero.", "At Mg and Sn, a coarser mesh of k-points may change the gradient by up to a quarter, or by 0.04 × 10²¹ V/m² where it is small."]}, "run_times": {"this_property": ["r²SCAN single point with electric field gradients (8 atoms, 2,700 k-points): 2.0 min on 4 vCPUs (Intel Xeon).", "r²SCAN single point with electric field gradients on a coarser k-mesh as a check (8 atoms, 1,210 k-points): 36 s on 4 vCPUs (Intel Xeon).", "r²SCAN single point (8 atoms, 576 k-points): 38 s on 4 vCPUs (Intel Xeon).", "Together these used 13 vCPU-minutes."]}}